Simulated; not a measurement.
{"formula": "Cs2Hg2UCl6", "space_group": "C2/m", "property": "relaxed structure and formation energy", "method": {"name": "r²SCAN+rVV10", "program": "dft", "known_error": "On compounds of Pa to Cm in our tests, with or without rVV10, it missed over 50 measured formation enthalpies by 0.07 to 0.08 eV per atom and 147 volumes by 2.2% on average. Its competing phases and elements may have used any of our builds. Put on one zero, their energies agreed within 0.13 meV per atom in nine of ten, but about one magnetic run in fifty ended in another state."}, "notes": ["A learned potential took the relaxation's first steps, and DFT finished it. No distortion of lower symmetry was looked for, except any that an order of spins or orbitals brings, so the crystal may be unstable against one.", "The values with spin–orbit coupling rest on a further run, with no atom moved and the spins started along c. All the others leave it out. With Pa to Cm we haven't tested the coupling's effect on the formation energy against measurement, and it can differ much between functionals and between programs.", "The hull is built from a list of measured and predicted phases of these elements, in the same method. Most of those were relaxed by a learned potential and then loosely by DFT, which in a few left the potential's cell as it was.", "In our tests the cohesive energies of Th to Cm missed by up to 1 eV per atom.", "A label such as Cl1 counts that element's sites, in the structure's order.", "The formation energy is relative to bcc Cs, solid Hg, α-U and Cl₂ molecules.", "Our list of phases has no other structure of this formula, so none was compared.", "A partly filled 5f shell has several states in r²SCAN, and a calculation can end in one that is up to 0.1 eV per atom above the lowest, with another gap and another ranking of the magnetic orders.", "The moments on uranium are the spins alone, without the orbital moment, which opposes the spin and is usually as large or larger. The real moments on uranium, and their order, may be quite different, or they may vanish.", "Uranium has no stable isotope, so this crystal is radioactive.", "With spin–orbit coupling a gap in r²SCAN+rVV10 is usually too narrow, so it needn't be nearer the real one than the gap without.", "r²SCAN+rVV10 can choose the wrong magnetic order, or give one to a crystal that really has none."], "caution": "Some of these results are doubtful; see the notes after them.", "structure": {"cell": {"a": 8.57, "b": 15.717, "c": 6.543, "beta": 121.52}, "sites": [["Cs", "4g", 0, 0.3328, 0], ["Hg", "4h", 0, 0.1975, 0.5], ["U", "2a", 0, 0, 0], ["Cl", "4i", 0.19, 0, 0.7845], ["Cl", "8j", 0.2329, 0.1199, 0.2655]], "relaxed_in": "r²SCAN+rVV10", "before_relaxation": {"source": "a calculated one from the Alexandria database", "space_group": "C2/m", "cell": {"a": 8.504, "b": 14.926, "c": 8.955, "beta": 113.19}, "sites": [["Cs", "4g", 0, 0.3326, 0], ["Hg", "4h", 0, 0.1985, 0.5], ["U", "2a", 0, 0, 0], ["Cl", "4i", 0.1871, 0, 0.8237], ["Cl", "8j", 0.2016, 0.1273, 0.1784]]}}, "values": {"formation_energy_eV_per_atom": -1.81, "energy_above_hull_meV_per_atom": 137, "cohesive_energy_eV_per_atom": 3.35, "band_gap_eV": 1.18, "gap_is_direct": true, "least_direct_gap_eV": 1.18, "density_g_per_cm3": 4.94, "volume_Å3_per_atom": 34.15, "magnetic_order": "ferromagnetic", "kind_of_order_is_decided_in_this_method": false, "net_moment_μB_per_formula_unit": 2.0, "formation_energy_with_spin_orbit_eV_per_atom": -1.795, "band_gap_with_spin_orbit_eV": 1.01, "dimensions_of_bonding": 3, "is_polar": false, "nearest_neighbours_Å": {"U–Cl": 2.63, "Hg–Cl": 3.32, "Cs–Cl": 3.47}, "neighbours": {"Cs": "8 Cl at 3.47 to 4.17 Å and 4 Hg (2 at 3.83 and 2 at 3.90 Å)", "Hg": "6 Cl (2 at 3.32, 2 at 3.49 and 2 at 3.55 Å) and 4 Cs (2 at 3.83 and 2 at 3.90 Å)", "U": "6 Cl (4 at 2.63 and 2 at 2.65 Å) [UCl₆ octahedron, angles 83 to 97°]", "Cl1": "1 U at 2.65 Å, 2 Cs at 3.47 Å and 2 Hg at 3.55 Å", "Cl2": "1 U at 2.63 Å, 2 Hg at 3.32 and 3.49 Å and 3 Cs (1 at 3.60, 1 at 3.82 and 1 at 4.17 Å)"}, "lowest_mixture_of_other_formulas": [{"formula": "Cs2UCl6", "space_group": "P-3m1", "share_of_atoms": 0.818, "formation_energy_eV_per_atom": -2.379, "structure_is_from": "the Materials Project"}, {"formula": "Hg", "share_of_atoms": 0.182}], "energy_above_that_mixture_meV_per_atom": 137}, "notes_on_the_results": {"notes": ["The lowest orders that were compared lie within 1 meV per magnetic atom of each other, so in this method the crystal would order only below about 10 K, if at all, unless other pairs of spins couple more strongly.", "The crystal's relaxation moved far from the starting structure.", "Through its 6 Cl, Hg shares edges with 3 Hg and 2 U, and corners with 2 U. Through its 6 Cl, U shares edges with 4 Hg, and corners with 4 Hg. That count leaves out Cs.", "The crystal's strongest bonds, judged by their lengths, formed layers before its relaxation, and now form a three-dimensional network. A bond that joins them, Hg–Cl, has shortened from 4.03 to 3.32 Å.", "The magnetic order is undecided, since the lowest states are too close to rank with confidence.", "The band gap is direct, at the zone-boundary point k = (0, 1, 0.5). Both edges of the gap belong to the majority spin. r²SCAN puts the filled 5f levels of uranium too high and the empty ones too low, so the real gap may be much wider than r²SCAN's, as it was by 1.5 to 2 eV in our tests of three dioxides. Here k is in the reciprocal axes of the conventional cell.", "A run with spin–orbit coupling can settle in several states, so it was started both afresh and from the saved density of a run without the coupling. The start from the density gives the values with the coupling, since it ended 41 meV per uranium atom below the fresh start, which had a gap of 0.90 eV. These starts can't rule out a still lower state. Each run that read the density was on the DFT code, and its time includes a repeat of the run that saved it."]}, "run_times": {"relaxation_and_ground_state": ["The learned potential PET-OMat, first guess at the structure, which DFT may not use (11 atoms): 11 s on 4 vCPUs (Intel Xeon).", "r²SCAN+rVV10 single point (11 atoms, 3×3×3 k-mesh, spin-polarised): 15 min on 4 vCPUs (Intel Xeon).", "r²SCAN+rVV10 relaxation, with its SCF unconverged, 2 runs (11 atoms, spin-polarised): 3.7 min (63 k-points) and 7.3 min (36 k-points, 7 steps) on 16 vCPUs (Intel Xeon).", "r²SCAN+rVV10 relaxation, 2 runs (11 atoms, spin-polarised): 3.7 min (63 k-points, 2 steps) and 25 min (36 k-points, 22 steps) on 16 vCPUs (Intel Xeon).", "r²SCAN+rVV10 single point, 7 runs (light settings): from 12 s (11 atoms, 16 k-points) to 86 s (22 atoms, 8 k-points, spin-polarised) on 4 vCPUs (Intel Xeon), summing to 5.8 min.", "r²SCAN+rVV10 single point, 11 runs (spin-polarised): from 10 s (11 atoms, 40 k-points, light settings) to 52 s (11 atoms, 120 k-points) on 16 vCPUs (Intel Xeon), summing to 4.7 min.", "r²SCAN+rVV10 single point with band energies, 4 runs (11 atoms, spin-polarised): from 32 s (120 k-points, bands at 17 k-points) to 48 s (120 k-points, bands at 92 k-points) on 16 vCPUs (Intel Xeon), summing to 2.5 min.", "r²SCAN+rVV10+SOC single point with band energies, 2 runs (11 atoms, 16 k-points): 20 s (with a search for the band edges over many further k-points) and 43 s (bands at 16 k-points) on 16 vCPUs (Intel Xeon).", "r²SCAN+rVV10+SOC single point with band energies, 2 runs (11 atoms, 16 k-points): 10 min (bands at 16 k-points) and 22 min (with a search for the band edges over many further k-points) on 4 vCPUs (Intel Xeon).", "Together these used 16 vCPU-hours."]}}